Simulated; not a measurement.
{"material": "amorphous SiO₂/largely crystalline HfO₂ with an oxide layer of 75% Ca and 25% Sc", "family": "dipole layers between amorphous silica and largely crystalline hafnia", "design": {"dopant": "Ca", "codopant": "Sc", "share": 25}, "added_cations_1e14_per_cm2": {"Ca": 5.44, "Sc": 1.81}, "method": "Learned potentials made this structure. NEP89 quenched the two films, and PET-MAD relaxed them, and then, with every mass set to 25 u, melted the middle of the stack at 5000 K, held it at 3200 K for 4.5 ps, cooled it to 1400 K in 9 ps and then to 100 K, and relaxed it. r²SCAN at 500 eV (PAW, Γ point, dipole correction) then relaxed it for up to 12 steps, towards 0.12 eV/Å. Atoms tagged 0 stayed where the potentials put them, and those tagged 2 moved as one body. The undoped stacks' and crystalline oxides' values were calculated beforehand in the DFT code, with the same PAW files. A threshold shift is the vacuum step of a blank, which is the same stack with a layer of HfO₂, less this stack's.", "check_against_measurements": "This method missed its check: for six elements, differences between mean shifts were 0.32 V off, where 0.25 was allowed and predicting no change gives 0.44. That supports a large change's direction, and not its size. The other quantities are unchecked. No measured shift was compared for Ca. Measured with Sc alone, in other stacks: −0.05 V for a whole film of its oxide, with fixed charge taken out (Adachi et al., ECS Transactions 11(4), 157, 2007).", "limits": "There is no silicon channel, gate metal or fixed charge, and the layer was put at the interface by hand. The potentials have no explicit long-range electrostatics. PET-MAD's energies favour large dipoles more than r²SCAN's do, so it probably exaggerates differences between layers. The slab's free faces can set its gap. The melt's height is fixed by an assumed volume for each oxide, which the added thickness mostly repeats.", "note": "This is one small glass. Its step scatters from glass to glass by 0.6 to 1.2 V, depending on the layer, so only the mean of many is a prediction. A state's shares are as the DFT code divides it among the atoms, and another division would give other shares.", "zero_of_the_shifts": "The blank only adds HfO₂ to HfO₂, which should shift nothing, yet its vacuum step lies 0.26 ± 0.05 V from that of the stack with no layer, for an unknown cause. So the zero of these shifts is unsure by about that much, and those from the blank were mostly more negative than the measured ones.", "threshold_shift_of_all_cells_V": {"mean": -0.64, "standard_error": 0.078, "cells": 128, "mean_from_the_stack_with_no_layer": -0.376}, "r2SCAN": {"vacuum_step_hafnia_less_silica_eV": -1.255, "slab_gap_eV": 3.776, "highest_filled_state_shares": {"O": 0.94, "Si": 0.05, "Hf": 0.0, "Ca": 0.01, "Sc": 0.0}, "lowest_empty_state_shares": {"O": 0.39, "Si": 0.0, "Hf": 0.61, "Ca": 0.0, "Sc": 0.0}, "threshold_shift_V": 0.521, "largest_force_left_eV_per_angstrom": 0.117, "dopants": {"Ca": {"effective_coordination_number": 4.52, "oxygen_bond_angstrom": 2.326, "share_of_its_oxygens_on_Si": 0.61, "share_of_its_oxygens_on_Hf": 0.39}, "Sc": {"effective_coordination_number": 3.99, "oxygen_bond_angstrom": 2.0, "share_of_its_oxygens_on_Si": 0.38, "share_of_its_oxygens_on_Hf": 0.5}}, "Si_O_Si_bridges": 43, "oxygens_on_one_Si": 10, "O_O_bonds": 0}, "structure_from_the_learned_potentials": {"cell_angstrom": [10.5, 10.5, 29.0], "elements": "O O Si O O O O O O O Si O O O Si Si O O Si Si O O Si Si O O Si O Si Si O Si Si Si Si Si O Si Si O Si O Si O O O O O Si O O O O O O Si O O O O O O O Si O O Si O O O O O O Hf Hf Hf O O O Hf O O O O O Hf O O O Hf Hf Hf O O O Hf O O O O O Hf O O O O O O O Hf O O O O Hf O Hf O O Hf Hf O O O Hf O O O O O Hf O Hf Hf Hf Hf O Hf O O O Hf O Hf O Ca O Ca O Ca Ca O O Ca Ca O Sc O Sc O O", "tags": "10100010110100101111011010000011100011111111101011110000100000100001011122112221211122111112122221211212212122121111121221112222222111121112222111111111111111111", "positions_angstrom": [[8.396, 8.672, 10.208], [10.096, 2.97, 6.273], [0.69, 10.207, 11.469], [10.276, 7.886, 8.396], [8.275, 9.634, 7.753], [0.673, 5.413, 7.515], [8.379, 5.344, 10.398], [6.567, 9.819, 5.608], [1.185, 6.318, 9.961], [0.052, 1.198, 11.624], [7.968, 6.648, 6.622], [6.687, 6.798, 14.772], [10.433, 0.871, 7.818], [6.603, 4.826, 8.614], [7.93, 7.734, 14.354], [10.237, 1.318, 6.263], [1.698, 5.053, 14.85], [5.962, 4.553, 11.138], [6.911, 3.416, 11.868], [2.331, 5.588, 10.847], [8.426, 7.992, 5.766], [3.559, 2.053, 11.327], [4.202, 2.482, 12.74], [3.906, 7.888, 8.172], [3.665, 6.416, 11.171], [9.047, 0.356, 5.639], [1.273, 0.52, 8.649], [5.052, 3.951, 6.792], [8.095, 9.594, 6.14], [8.754, 8.41, 8.705], [5.828, 2.402, 12.533], [4.731, 7.67, 10.958], [3.128, 2.66, 9.888], [2.573, 0.771, 6.109], [4.541, 2.48, 7.243], [5.128, 10.182, 6.273], [2.003, 10.039, 12.332], [10.37, 2.487, 12.555], [8.441, 9.118, 11.774], [8.046, 7.754, 12.669], [6.747, 5.536, 10.067], [4.99, 8.401, 12.309], [2.035, 4.342, 13.504], [2.738, 4.211, 10.106], [1.576, 5.368, 12.283], [2.347, 10.496, 7.544], [0.98, 0.568, 15.398], [4.578, 6.407, 8.023], [9.043, 3.816, 10.183], [10.106, 3.729, 11.417], [6.124, 6.963, 10.374], [7.844, 2.808, 10.664], [7.896, 7.128, 8.191], [5.435, 1.147, 6.955], [3.135, 2.264, 6.447], [9.962, 4.317, 7.235], [7.555, 10.343, 12.136], [4.354, 2.448, 8.85], [2.32, 7.533, 7.933], [6.473, 6.124, 6.265], [8.878, 5.3, 6.512], [1.109, 0.936, 5.428], [4.132, 8.475, 9.663], [0.96, 6.769, 8.409], [9.624, 3.639, 8.682], [4.681, 8.892, 7.158], [5.628, 5.337, 7.416], [1.838, 1.896, 9.31], [3.78, 10.468, 5.349], [10.073, 9.164, 12.008], [1.334, 2.901, 13.184], [0.959, 10.003, 9.855], [5.916, 5.652, 21.64], [7.171, 2.15, 23.222], [8.692, 2.785, 18.243], [5.447, 2.285, 19.406], [8.639, 5.654, 21.827], [5.917, 2.15, 21.64], [5.879, 0.401, 23.596], [3.54, 8.716, 16.865], [5.877, 7.406, 23.596], [3.619, 9.118, 18.865], [10.118, 6.513, 17.785], [4.616, 4.105, 20.075], [0.624, 3.902, 23.588], [9.755, 7.402, 22.115], [5.062, 0.419, 20.054], [9.843, 7.34, 20.134], [7.191, 3.655, 19.434], [7.318, 10.316, 16.626], [8.986, 8.224, 18.541], [7.173, 9.148, 23.222], [7.485, 9.615, 18.755], [3.391, 2.153, 21.836], [5.919, 9.147, 21.638], [9.754, 3.902, 22.114], [0.625, 0.401, 23.589], [7.435, 6.862, 18.702], [8.641, 9.151, 21.828], [2.018, 4.498, 19.005], [9.2, 9.168, 16.762], [4.503, 7.405, 22.126], [4.873, 7.156, 19.955], [8.32, 7.4, 23.645], [3.066, 3.902, 23.648], [6.605, 1.74, 17.906], [5.878, 3.904, 23.597], [3.554, 9.407, 15.045], [8.318, 3.902, 23.64], [1.916, 9.151, 23.221], [9.834, 3.962, 19.808], [0.624, 7.402, 23.589], [7.495, 9.206, 14.88], [3.922, 1.498, 13.966], [3.476, 5.906, 18.794], [6.582, 1.152, 15.277], [0.097, 0.167, 17.062], [0.667, 5.646, 21.632], [6.105, 3.943, 15.277], [1.917, 5.65, 23.22], [7.172, 5.652, 23.221], [1.987, 7.083, 19.604], [5.28, 5.348, 17.978], [8.538, 3.882, 16.709], [9.754, 0.403, 22.116], [3.389, 9.154, 21.836], [3.065, 0.402, 23.651], [3.39, 5.654, 21.834], [0.664, 2.15, 21.634], [8.32, 0.4, 23.643], [4.505, 0.403, 22.127], [10.29, 9.788, 19.094], [6.374, 5.481, 19.631], [1.67, 9.172, 19.594], [5.594, 9.116, 19.345], [4.505, 3.904, 22.125], [0.363, 1.97, 18.198], [1.918, 2.344, 19.344], [3.674, 2.258, 18.328], [0.666, 9.147, 21.634], [8.637, 2.151, 21.827], [1.918, 2.151, 23.22], [3.063, 7.402, 23.649], [0.358, 5.692, 19.444], [9.298, 2.423, 13.708], [5.55, 5.447, 13.572], [3.122, 6.783, 17.02], [7.057, 5.601, 16.554], [3.664, 3.99, 13.202], [4.851, 2.348, 16.121], [5.832, 10.145, 13.479], [1.61, 9.21, 17.393], [9.32, 6.952, 14.7], [0.743, 6.754, 15.915], [9.456, 5.824, 12.638], [5.52, 9.291, 17.22], [2.376, 0.159, 14.134], [7.624, 4.269, 13.034], [7.775, 2.818, 14.983], [8.83, 1.226, 16.846], [2.128, 0.542, 20.018]]}, "structure_after_r2SCAN": {"cell_angstrom": [10.5, 10.5, 29.0], "elements": "O O Si O O O O O O O Si O O O Si Si O O Si Si O O Si Si O O Si O Si Si O Si Si Si Si Si O Si Si O Si O Si O O O O O Si O O O O O O Si O O O O O O O Si O O Si O O O O O O Hf Hf Hf O O O Hf O O O O O Hf O O O Hf Hf Hf O O O Hf O O O O O Hf O O O O O O O Hf O O O O Hf O Hf O O Hf Hf O O O Hf O O O O O Hf O Hf Hf Hf Hf O Hf O O O Hf O Hf O Ca O Ca O Ca Ca O O Ca Ca O Sc O Sc O O", "tags": "10100010110100101111011010000011100011111111101011110000100000100001011122112221211122111112122221211212212122121111121221112222222111121112222111111111111111111", "positions_angstrom": [[8.419, 8.657, 10.217], [10.096, 2.97, 6.273], [0.893, 10.002, 11.441], [10.276, 7.886, 8.396], [8.275, 9.634, 7.753], [0.673, 5.413, 7.515], [8.413, 5.238, 10.425], [6.567, 9.819, 5.608], [1.214, 6.291, 9.959], [0.402, 1.027, 11.71], [7.968, 6.648, 6.622], [6.819, 6.625, 14.794], [10.433, 0.871, 7.818], [6.603, 4.826, 8.614], [8.118, 7.452, 14.329], [10.237, 1.318, 6.263], [1.992, 5.111, 14.832], [6.018, 4.455, 11.158], [6.97, 3.29, 11.84], [2.386, 5.58, 10.833], [8.426, 7.992, 5.766], [3.547, 1.976, 11.317], [4.265, 2.311, 12.715], [3.906, 7.888, 8.172], [3.691, 6.438, 11.181], [9.047, 0.356, 5.639], [1.273, 0.52, 8.649], [5.052, 3.951, 6.792], [8.095, 9.594, 6.14], [8.754, 8.41, 8.705], [5.889, 2.273, 12.492], [4.781, 7.67, 10.959], [3.134, 2.635, 9.893], [2.573, 0.771, 6.109], [4.541, 2.48, 7.243], [5.128, 10.182, 6.273], [2.236, 9.636, 12.192], [10.546, 2.337, 12.539], [8.618, 8.98, 11.8], [8.232, 7.572, 12.656], [6.772, 5.468, 10.1], [5.063, 8.502, 12.248], [2.186, 4.307, 13.511], [2.808, 4.201, 10.108], [1.66, 5.287, 12.271], [2.347, 10.496, 7.544], [1.464, -0.108, 15.233], [4.578, 6.407, 8.023], [9.073, 3.71, 10.184], [10.188, 3.532, 11.366], [6.161, 6.898, 10.422], [7.876, 2.691, 10.614], [7.896, 7.128, 8.191], [5.435, 1.147, 6.955], [3.135, 2.264, 6.447], [9.962, 4.317, 7.235], [7.823, 10.225, 12.278], [4.354, 2.448, 8.85], [2.32, 7.533, 7.933], [6.473, 6.124, 6.265], [8.878, 5.3, 6.512], [1.109, 0.936, 5.428], [4.182, 8.456, 9.653], [0.96, 6.769, 8.409], [9.624, 3.639, 8.682], [4.681, 8.892, 7.158], [5.628, 5.337, 7.416], [1.826, 1.902, 9.308], [3.78, 10.468, 5.349], [10.25, 8.97, 11.948], [1.391, 2.92, 13.257], [1.026, 9.938, 9.805], [6.681, 5.209, 21.617], [7.936, 1.707, 23.198], [9.339, 2.36, 18.161], [6.135, 1.853, 19.4], [9.404, 5.211, 21.804], [6.682, 1.708, 21.616], [6.644, -0.042, 23.573], [4.198, 8.296, 16.824], [6.642, 6.964, 23.573], [4.26, 8.686, 18.83], [10.819, 6.093, 17.753], [5.359, 3.684, 20.06], [1.389, 3.46, 23.565], [10.52, 6.959, 22.091], [5.735, -0.01, 20.042], [10.605, 6.926, 20.1], [7.944, 3.196, 19.464], [7.881, 9.977, 16.676], [9.652, 7.779, 18.535], [7.938, 8.706, 23.198], [8.123, 9.13, 18.732], [4.156, 1.71, 21.813], [6.685, 8.704, 21.615], [10.519, 3.459, 22.09], [1.39, -0.041, 23.566], [8.172, 6.36, 18.622], [9.406, 8.708, 21.805], [2.762, 4.064, 18.93], [9.874, 8.644, 16.713], [5.268, 6.962, 22.103], [5.621, 6.722, 19.926], [9.086, 6.957, 23.621], [3.831, 3.459, 23.625], [7.361, 1.27, 17.985], [6.643, 3.462, 23.574], [4.203, 9.123, 15.041], [9.084, 3.459, 23.617], [2.681, 8.708, 23.198], [10.647, 3.483, 19.744], [1.389, 6.959, 23.566], [7.947, 8.935, 14.922], [4.065, 1.272, 13.918], [4.233, 5.462, 18.762], [6.952, 0.839, 15.401], [0.733, -0.297, 17.013], [1.432, 5.203, 21.609], [6.387, 3.624, 15.32], [2.682, 5.207, 23.197], [7.938, 5.209, 23.198], [2.726, 6.634, 19.567], [6.034, 4.848, 17.977], [8.967, 3.447, 16.649], [10.519, -0.04, 22.092], [4.154, 8.712, 21.812], [3.83, -0.04, 23.628], [4.155, 5.211, 21.811], [1.429, 1.707, 21.611], [9.085, -0.042, 23.62], [5.27, -0.04, 22.104], [10.936, 9.377, 19.05], [7.128, 5.014, 19.61], [2.319, 8.721, 19.547], [6.222, 8.689, 19.331], [5.271, 3.462, 22.101], [1.091, 1.534, 18.045], [2.518, 1.93, 19.322], [4.346, 1.83, 18.342], [1.431, 8.704, 21.61], [9.402, 1.708, 21.804], [2.683, 1.709, 23.197], [3.828, 6.959, 23.626], [1.114, 5.269, 19.377], [9.437, 2.164, 13.634], [5.687, 5.118, 13.783], [4.015, 6.355, 17.0], [7.629, 5.316, 16.464], [3.779, 3.827, 13.217], [5.128, 1.981, 16.111], [6.147, 9.923, 13.616], [2.238, 8.718, 17.339], [9.415, 6.52, 14.674], [0.905, 6.807, 15.791], [9.602, 5.615, 12.553], [6.134, 8.933, 17.23], [2.875, -0.401, 13.974], [7.744, 4.085, 13.005], [8.024, 2.523, 14.967], [9.482, 0.754, 16.845], [2.76, 0.106, 19.933]]}, "run_times": ["melt and quench of 2 cells with the learned potential PET-MAD, 64 runs (161 atoms): 2,062 to 7,058 s each on 4 vCPUs (AMD EPYC, Intel Xeon).", "r²SCAN relaxation, 128 runs (161 atoms): 92 to 856 s each on 16 vCPUs (AMD EPYC, Intel Xeon).", "HSE06 single point, 4 runs (161 atoms): 427 to 442 s each on 16 vCPUs (AMD EPYC)."]}